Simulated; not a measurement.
{"formula": "Ni5Pd2Pt5", "space_group": "C2/m", "property": "Bader charges", "method": {"name": "r²SCAN, with Bader's analysis of the density", "program": "our DFT code", "known_error": "In our tests on over 100 crystals, our DFT code's and VASP's mean charges of an element differed by 0.01 e in the median, and by about 0.3 e at most, in perchlorates, where our DFT code's match a calculation with all the electrons."}, "notes": ["A Bader charge is not an oxidation state: in a salt it's usually smaller, and in an alloy it also counts how the atoms share the space.", "Our own script averages the atoms' charges, and gives any maximum of the density on a bond between two like atoms of a non-metal or metalloid to those atoms.", "Electrons between the atoms, as in an electride, count as an atom's unless the density has a maximum there.", "The values leave out spin–orbit coupling.", "The remaining notes are on the crystal's structure and ground state.", "r²SCAN can give a metal moments that are too large, or that the real one lacks, and can choose the wrong order."], "structure": {"cell": {"a": 11.541, "b": 3.671, "c": 8.549, "beta": 116.61}, "sites": [["Ni", "2a", 0, 0, 0], ["Ni", "4i", 0.0808, 0, 0.745], ["Ni", "4i", 0.1688, 0, 0.4999], ["Pd", "4i", 0.3393, 0, 0.0049], ["Pt", "2d", 0, 0.5, 0.5], ["Pt", "4i", 0.2557, 0, 0.2594], ["Pt", "4i", 0.4168, 0, 0.7451]], "relaxed_in": "r²SCAN", "starting_structure": "a calculated one from the Alexandria database"}, "values": {"mean_charges_e": {"Ni": 0.41, "Pd": -0.07, "Pt": -0.38}, "mean_basin_volumes_Å3": {"Ni": 10.2, "Pd": 14.4, "Pt": 16.4}}, "ground_state": {"method": "r²SCAN", "program": "our DFT code", "energy_above_hull_meV_per_atom": 41, "magnetic_order": "ferromagnetic"}, "run_times": {"this_property": ["Our DFT code, r²SCAN single point with Bader charges (12 atoms, 525 k-points, spin-polarised): 1.8 min on 16 vCPUs (AMD EPYC)."]}}